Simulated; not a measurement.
{"formula": "Ni8RhS8", "space_group": "Fm-3m", "property": "band gap", "method": {"name": "HSE06, without phonons or spin–orbit coupling", "program": "dft", "known_error": "In our tests HSE06 left no gap in two magnets that are measured to have one of about 1 eV or more."}, "notes": ["The calculation keeps the crystal's symmetry, so it could miss a gap that needs orbitals or charges to order, or atoms to pair.", "Spin–orbit coupling, which is left out, can open a gap in a partly filled 4d or 5d shell.", "An atomic sphere holds only a third to three quarters of a 4d or 5d ion's spin."], "caution": "Some of these results are doubtful; see the notes after them.", "values": {"band_gap_eV": 0.0, "sizes_of_the_largest_moments_within_atomic_spheres_μB": {"Ni": 1.24, "S": 0.25, "Rh": 0.15}}, "structure": {"cell": {"a": 9.997}, "sites": [["Ni", "32f", 0.373, 0.373, 0.373], ["Rh", "4a", 0, 0, 0], ["S", "8c", 0.25, 0.25, 0.25], ["S", "24e", 0.2426, 0, 0]], "relaxed_in": "r²SCAN", "starting_structure": "a guess, made by putting other elements into another crystal's structure, and relaxing or resizing it with learned potentials"}, "ground_state": {"method": "r²SCAN", "program": "dft", "energy_above_hull_meV_per_atom": 0, "band_gap_eV": 0.0, "magnetic_order": "ferromagnetic", "kind_of_order_is_decided_in_this_method": false}, "notes_on_the_results": {"notes": ["It isn't counted as a half-metal in HSE06: the minority spin has a gap of 1.05 eV, but the Fermi level lies at or beyond its upper edge.", "The moments change markedly in HSE06: one on Ni is 1.24 μB, against 0.35 μB in r²SCAN.", "HSE06's run for the gap ends with other moments than the ground state's: the net moment per formula unit goes from 3.68 to 12.90 μB.", "The remaining notes are on the crystal's structure and ground state.", "The magnetic order is undecided, since the lowest states are too close to rank with confidence. DFT often gives a metal weak moments that the real one lacks, so this one's may not be real."]}, "run_times": {"this_property": ["HSE06 single point with band energies (17 atoms, 4×4×4 k-mesh, bands at 3 k-points, spin-polarised): 60 s on 16 vCPUs (AMD EPYC).", "PBEsol+U single point (17 atoms, 2×2×2 k-mesh, spin-polarised): 8 s on 4 vCPUs (AMD EPYC).", "HSE06 single point (17 atoms, 4×4×4 k-mesh, spin-polarised): 65 s on 16 vCPUs (AMD EPYC).", "Together these used 34 vCPU-minutes."]}}